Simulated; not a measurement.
{"formula": "Li3Ca2PtO6", "space_group": "C2/m", "property": "a calculation that gave no result", "of": {"calculation": "magnetocrystalline anisotropy", "settings": {"functional": "r2SCAN", "self-consistent": false}}, "method": {"name": "magnetocrystalline anisotropy, for the crystal as relaxed in r²SCAN", "program": "dft"}, "notes": ["The remaining notes are on the crystal's structure and ground state.", "The ground state's two gaps alone don't show whether spin–orbit coupling has inverted the bands.", "Without a U, r²SCAN can turn an insulating oxide or halide with moments into a metal.", "The magnetic orders were compared without spin–orbit coupling, which is strong on Pt, and can change which is lowest.", "r²SCAN can give a metal moments that are too large, or that the real one lacks, and can choose the wrong order."], "caution": "The crystal's structure or ground state is in some doubt; see the notes after the results.", "structure": {"cell": {"a": 5.463, "b": 9.943, "c": 5.214, "beta": 107.98}, "sites": [["Li", "2a", 0, 0, 0], ["Li", "4g", 0, 0.377, 0], ["Ca", "4h", 0, 0.1685, 0.5], ["Pt", "2d", 0, 0.5, 0.5], ["O", "4i", 0.265, 0, 0.7391], ["O", "8j", 0.2094, 0.3577, 0.741]], "relaxed_in": "r²SCAN", "starting_structure": "a calculated one from the Alexandria database"}, "ground_state": {"method": "r²SCAN", "program": "dft", "energy_above_hull_meV_per_atom": 39, "magnetic_order": "ferromagnetic", "kind_of_order_is_decided_in_this_method": false}, "notes_on_the_results": {"notes": ["The anisotropy is not settled, since the spins' response to spin–orbit coupling could not be solved.", "The remaining notes are on the crystal's structure and ground state.", "The magnetic order is undecided, since the lowest states are too close to rank with confidence.", "Spin–orbit coupling takes the ground state's largest spin moment from 0.36 to 0.18 μB."]}, "run_times": {"this_calculation": ["r²SCAN single point with force-theorem magnetic anisotropy, stopped by an error (12 atoms, 288 k-points, spin-polarised): 53 s on 16 vCPUs (Intel Xeon)."]}}